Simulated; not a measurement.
{"formula": "MnCoSb", "space_group": "F-43m", "property": "orbital make-up of the electronic states", "method": {"name": "r²SCAN, with Löwdin's projections of the states", "program": "our DFT code", "known_error": "In our tests on 61 crystals, our DFT code and VASP agreed within 0.05 eV on a centre and 1 point on a share nine times in ten, but another choice of orbitals often changes a share by 10 to 60% of itself, and typically moves a centre by 0.1 eV, or by 0.3 for an early metal's d and 0.7 for a metal's p."}, "notes": ["Our DFT code projects the states on free atoms' orbitals, made orthogonal by Löwdin's method, and our own script averages over energy, so counts and shares are approximate.", "A shell's centre is the mean energy of the middle 80% of its filled states, over all its element's atoms, and its marks are the means around their 10% and 90% points. Its count includes its share of the bonds, so a formally empty shell has one too.", "Energies are from the Fermi level, and states are counted down to −12 eV, or −17 for Sb 5s and Sb 5p. A shell may have gaps between its marks, so its centre is a mean and needn't be a level. Weight in a distant band can pull a mark far out, and the centre too.", "Densities of states are of both spins, and are converged to about 5%, except beside narrow peaks and in dips. Those at the Fermi level are averaged over about 0.1 eV, so beside a steep edge they take in its tail.", "The rest of the states lies in shells that aren't named, such as most elements' outer s, or in no orbital, as between the atoms. Most metals' empty p shells aren't projected on, so their neighbours' counts and shares take in part of that weight.", "These states are calculated without spin–orbit coupling, which would split Sb 5p.", "The remaining notes are on the crystal's structure and ground state.", "r²SCAN puts the magnetic metals Cr, Fe and Co too low in energy beside many of their compounds, so one that has been made can seem unstable, most of all where that element is among its competing phases.", "r²SCAN can give a metal moments that are too large, or that the real one lacks, and can choose the wrong order.", "r²SCAN's large moments on Mn made several metals' volumes over 5% too large in our tests."], "values": {"filled_shells": {"Mn 3d": {"electrons_per_atom": 5.6, "centre_eV": -2.82, "lower_mark_eV": -4.4, "upper_mark_eV": -0.9}, "Co 3d": {"electrons_per_atom": 8.1, "centre_eV": -1.69, "lower_mark_eV": -3.5, "upper_mark_eV": -0.6}, "Sb 5s": {"electrons_per_atom": 1.6, "centre_eV": -10.13, "lower_mark_eV": -11.2, "upper_mark_eV": -6.1}, "Sb 5p": {"electrons_per_atom": 3.8, "centre_eV": -3.83, "lower_mark_eV": -5.8, "upper_mark_eV": -1.1}}, "states_at_the_fermi_level_per_eV_per_atom": 0.68, "mean_states_per_eV_per_atom_in_ranges_from_the_fermi_level": {"−1.5 to 0 eV": 1.17, "−0.3 to 0 eV": 0.67, "0 to 0.3 eV": 0.53, "0 to 1.5 eV": 0.38}, "shares_at_the_fermi_level_percent": {"Co 3d": 61, "Mn 3d": 20, "Sb 5p": 10, "Sb 5s": 1, "the rest": 8}, "states_at_the_fermi_level_per_eV_per_atom_of_its_element": {"Mn 3d": 0.41, "Co 3d": 1.23, "Sb 5s": 0.026, "Sb 5p": 0.2}}, "structure": {"cell": {"a": 5.845}, "sites": [["Mn", "4a", 0, 0, 0], ["Co", "4c", 0.25, 0.25, 0.25], ["Sb", "4b", 0.5, 0.5, 0.5]], "relaxed_in": "r²SCAN", "starting_structure": "a calculated one from the Materials Project"}, "ground_state": {"method": "r²SCAN", "program": "our DFT code", "energy_above_hull_meV_per_atom": 48, "magnetic_order": "ferrimagnetic"}, "notes_on_the_results": {"notes": ["Within 1.5 eV of the Fermi level the density of states, per eV and atom and averaged over about 0.1 eV, is highest (2.48) at −0.90 eV. It stays above half of that from −1.13 to −0.68 eV. Within 1.5 eV of the Fermi level it is lowest (0.26) at +0.95 eV.", "The remaining notes are on the crystal's structure and ground state.", "The crystal lies 48 meV per atom above another structure of this formula, one from the Materials Project in space group Fm-3m."]}, "run_times": {"this_property": ["Our DFT code, r²SCAN single point with density of states (3 atoms, 11×11×11 k-mesh, 19×19×19 k-mesh for the density of states, spin-polarised): 36 s on 4 vCPUs (AMD EPYC)."]}}